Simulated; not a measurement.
{"formula": "K2GeTeS2", "space_group": "C2/m", "property": "spin–orbit splittings at the band edges", "method": {"name": "r²SCAN with spin–orbit coupling", "program": "dft", "known_error": "In our tests on 11 semiconductors with no atom heavier than tellurium, r²SCAN's split-off energies were typically 5% under the measured ones (in Carrier and Wei, arXiv:cond-mat/0403409), while its gaps are usually too narrow, and its spin splittings have had only one test against measurement (Sakano et al., arXiv:1205.3005)."}, "notes": ["The bands, and so the gap, were made self-consistent with spin–orbit coupling, with no atom moved.", "The crystal has an inversion, which with time reversal keeps every level twofold, so no band's spins are split.", "Coordinates of k are in the reciprocal axes of the conventional cell.", "The remaining notes are on the crystal's structure and ground state.", "The gap in r²SCAN+rVV10 is typically 20 to 30% too narrow, by our tests."], "values": {"r²SCAN_gap_without_the_coupling_eV": 1.6, "r²SCAN_gap_with_the_coupling_eV": 1.56, "valence_top_at": "zone-boundary point k = (1, 0, 0)", "conduction_bottom_at": "zone-boundary point k = (1, 0, −0.5)", "valence_spin_splitting_meV": 0, "valence_spin_splitting_coefficient_α_eV_Å": 0, "conduction_spin_splitting_meV": 0, "conduction_spin_splitting_coefficient_α_eV_Å": 0}, "structure": {"cell": {"a": 13.405, "b": 6.881, "c": 9.85, "beta": 126.06}, "sites": [["K", "4i", 0.0746, 0, 0.3688], ["K", "4i", 0.2727, 0, 0.145], ["Ge", "4i", 0.3795, 0, 0.817], ["Te", "4i", 0.3981, 0, 0.5766], ["S", "4g", 0, 0.2533, 0], ["S", "4i", 0.2018, 0, 0.7738]], "relaxed_in": "r²SCAN+rVV10", "starting_structure": "a calculated one, made by putting other elements into a structure from the Materials Project or the Crystallography Open Database and relaxing it with the learned potential PET-OMat"}, "ground_state": {"method": "r²SCAN+rVV10", "program": "dft", "energy_above_hull_meV_per_atom": 14, "magnetic_order": "none"}, "notes_on_the_results": {"notes": ["Without the coupling, neither edge is a threefold level that lies clear of the other bands, so no split-off energy is given."]}, "run_times": {"this_property": ["r²SCAN single point (12 atoms, 30 k-points): 7 s on 4 vCPUs (Intel Xeon 6975P-C).", "r²SCAN single point (12 atoms, 108 k-points): 3 s on one H100 GPU.", "r²SCAN single point with band energies (12 atoms, 30 k-points, bands at 63 k-points): 48 s on 4 vCPUs (AMD EPYC 7R13).", "r²SCAN single point with band energies (12 atoms, 30 k-points, bands at 10 k-points): 3 s on one H100 GPU.", "r²SCAN single point with band energies (12 atoms, 30 k-points, bands at 11 k-points): 5 s on 16 vCPUs (AMD EPYC).", "r²SCAN+SOC single point with band energies (12 atoms, 30 k-points, with a search for the band edges over many further k-points): 15 s on 16 vCPUs (Intel Xeon).", "Together these used 9.0 vCPU-minutes and 6 s of an H100."]}}